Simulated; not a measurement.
{"formula": "MnHfF6", "space_group": "Fm-3m", "property": "magnetic ground state among collinear orders", "method": {"name": "r²SCAN+U (U = 1.7 eV on Mn)", "program": "dft", "known_error": "On oxides and halides with a U in our tests, it told rightly whether a magnet has a net moment or is an antiferromagnet in 158 of 184, missed measured ordered moments by 0.3 μB on average, and gave an order to 10 of 11 that really have none. Its competing phases and elements may have used any of our builds. Put on one zero, their energies agreed within 0.13 meV per atom in nine of ten, but about one magnetic run in fifty ended in another state."}, "notes": ["The moments are spins alone, and a site's is that within a sphere whose radius is about 0.4 of its atom's shortest bond.", "The values with spin–orbit coupling rest on a further run, with no atom moved and the spins started along c. All the others leave it out.", "In our tests on five chlorides and bromides, the gap in r²SCAN with a U was up to 1.5 eV too narrow. We have tested no fluoride, whose gap may be several eV too narrow."], "caution": "Some of these results are doubtful; see the notes after them.", "values": {"magnetic_order": "antiferromagnetic", "kind_of_order_is_decided_in_this_method": true, "net_moment_μB_per_formula_unit": 0.0, "site_moments_μB": {"Mn": [4.29, -4.29]}, "with_spin_orbit": {"sizes_of_spin_moments_μB": {"Mn": 4.28}}, "without_it_on_the_same_k_points": {"sizes_of_spin_moments_μB": {"Mn": 4.28}}, "list_of_orders": [{"order": "the ground state's order (spins opposed in half of the Mn–Mn pairs at 5.81 Å)", "energy_meV_per_magnetic_atom": -0.8}, {"order": "spins opposed in 2/3 of the Mn–Mn pairs at 5.81 Å", "energy_meV_per_magnetic_atom": -0.2}, {"order": "parallel spins", "energy_meV_per_magnetic_atom": 0}]}, "structure": {"cell": {"a": 8.224}, "sites": [["Mn", "4a", 0, 0, 0], ["Hf", "4b", 0.5, 0.5, 0.5], ["F", "24e", 0.2567, 0, 0]], "relaxed_in": "r²SCAN+U (U = 1.7 eV on Mn)", "starting_structure": "a calculated one from the Materials Project"}, "ground_state": {"method": "r²SCAN+U", "program": "dft", "energy_above_hull_meV_per_atom": 0}, "notes_on_the_results": {"notes": ["By their coarse meshes of k-points, the list's energies can be several meV off.", "The lowest orders that were compared lie within 1 meV per magnetic atom of each other, so in this method the crystal would order only below about 10 K, if at all, unless other pairs of spins couple more strongly.", "Spins are opposed in half of the Mn–Mn pairs at 5.81 Å and in all at 8.22 Å. The spins form alternating (111) layers, 4.7 Å apart.", "This is the lowest state found from three collinear starts. The list's distances and energies, per Mn, are from rougher runs with fewer k-points, on the structure relaxed from parallel spins. With the full k-points, and relaxed only where that promised a gain, this state lies 0.8 meV per Mn below parallel spins. Relaxing this order promised next to no gain, so its structure is the one to which the parallel start relaxed."]}}